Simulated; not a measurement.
{"formula": "BaSrHfNbO6", "space_group": "F-43m", "property": "magnetic ground state among collinear orders", "method": {"name": "r²SCAN", "program": "dft", "known_error": "On oxides and halides that come out as metals without a U in our tests, it told rightly whether a magnet has a net moment or is an antiferromagnet in 25 of 44, and gave moments to 32 of 38 that have no magnetic order. Its competing phases and elements may have used any of our builds. Put on one zero, their energies agreed within 0.13 meV per atom in nine of ten, but about one magnetic run in fifty ended in another state."}, "notes": ["The moments are spins alone, and a site's is that within a sphere whose radius is about 0.4 of its atom's shortest bond.", "The values with spin–orbit coupling rest on a further run, with no atom moved and the spins started along c. All the others leave it out.", "Without a U, r²SCAN can turn an insulating oxide or halide with moments into a metal.", "r²SCAN can give a metal moments that are too large, or that the real one lacks, and can choose the wrong order."], "caution": "Some of these results are doubtful; see the notes after them.", "values": {"magnetic_order": "antiferromagnetic", "kind_of_order_is_decided_in_this_method": false, "net_moment_μB_per_formula_unit": 0.0, "site_moments_μB": {"Nb": [0.17, -0.17]}, "with_spin_orbit": {"sizes_of_spin_moments_μB": {"Nb": 0.15}}, "without_it_on_the_same_k_points": {"sizes_of_spin_moments_μB": {"Nb": 0.15}}, "list_of_orders": [{"order": "parallel spins (0.3 μB on Nb)", "energy_meV_per_magnetic_atom": -2.4}, {"order": "no moments", "energy_meV_per_magnetic_atom": 0}]}, "structure": {"cell": {"a": 8.217}, "sites": [["Ba", "4a", 0, 0, 0], ["Sr", "4b", 0.5, 0.5, 0.5], ["Hf", "4c", 0.25, 0.25, 0.25], ["Nb", "4d", 0.75, 0.75, 0.75], ["O", "24g", 0.5031, 0.25, 0.25]], "relaxed_in": "r²SCAN", "starting_structure": "a calculated one from the Materials Project"}, "ground_state": {"method": "r²SCAN", "program": "dft", "energy_above_hull_meV_per_atom": 54}, "notes_on_the_results": {"notes": ["By their coarse meshes of k-points, the list's energies can be several meV off.", "The magnetic order is undecided, since the lowest states are too close to rank with confidence. The values are for one of them. Spins are opposed in half of the Nb–Nb pairs at 5.81 Å and in all at 8.22 Å. The spins form alternating (111) layers, 4.7 Å apart.", "This is the lowest state found from six collinear starts. The list's distances and energies, per Nb, are from rougher runs with fewer k-points, on the structure relaxed from parallel spins. With the full k-points, and relaxed only where that promised a gain, this state lies 3.1 meV per Nb below the state without moments. Relaxing this order promised next to no gain, so its structure is the one to which the parallel start relaxed."]}}